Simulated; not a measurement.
{"formula": "BaSr2PbO5", "space_group": "Immm", "property": "effective masses", "method": {"name": "r²SCAN without spin–orbit coupling or phonons, as the bare bands' conductivity masses, averaged over each edge's carriers at 300 K", "program": "The DFT code and BoltzTraP2 26.3.1", "known_error": "In our tests against HSE06 with spin–orbit coupling, r²SCAN's mean masses were 8% off for the electrons of 12 semiconductors and 13% off for the holes of nine, which were mostly too light."}, "notes": ["A carrier's mass is the harmonic mean over directions.", "The distance to the next band is the least at one k-point, among the states within 0.1 eV of the edge.", "Spin–orbit coupling on its heavy atoms can change the masses markedly.", "Coordinates of k are in the reciprocal axes of the conventional cell.", "The remaining notes are on the crystal's structure and ground state.", "The gap in r²SCAN is typically 20 to 30% too narrow, by our tests."], "values": {"electron_mass_mₑ": 0.45, "electron_masses_by_direction_mₑ": {"along a": 0.41, "along c": 0.41, "along b": 0.56}, "electron_density_of_states_mass_mₑ": 0.44, "effective_density_of_conduction_states_at_300_K_per_cm3": 7.4e+18, "conduction_bottom_at": "Γ", "distance_to_the_next_conduction_band_eV": 2.28, "hole_mass_mₑ": 1.9, "hole_masses_by_direction_mₑ": {"along b": 0.74, "along c": 6.7, "along a": 15}, "hole_density_of_states_mass_mₑ": 4.8, "effective_density_of_valence_states_at_300_K_per_cm3": 2.7e+20, "valence_top_at": "near k = (0.26, 0, 1)", "distance_to_the_next_valence_band_eV": 0.18}, "structure": {"cell": {"a": 4.177, "b": 6.121, "c": 12.033}, "sites": [["Ba", "2a", 0, 0, 0], ["Sr", "4j", 0.5, 0, 0.2857], ["Pb", "2c", 0.5, 0.5, 0], ["O", "2d", 0.5, 0, 0.5], ["O", "8l", 0, 0.2435, 0.3669]], "relaxed_in": "r²SCAN", "starting_structure": "a calculated one from the Alexandria database"}, "ground_state": {"method": "r²SCAN", "program": "dft", "energy_above_hull_meV_per_atom": 47, "magnetic_order": "none"}, "run_times": {"this_property": ["r²SCAN single point with band energies, 2 runs (9 atoms, 72 k-points): 8 s (bands at 65 k-points) and 11 s (bands at 31 k-points) on 4 vCPUs (Intel Xeon).", "r²SCAN single point with band energies, 4 runs (9 atoms, 72 k-points): from 4 s (bands at 254 k-points) to 8 s (bands at 320 k-points) on 16 vCPUs (Intel Xeon), summing to 25 s.", "BoltzTraP2, band interpolation and Boltzmann transport (9 atoms, 4 bands, 571 irreducible k-points): 29 s on 4 vCPUs (Intel Xeon).", "Together these used 9.9 vCPU-minutes."]}}